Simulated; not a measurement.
{"formula": "NaYSiO4", "space_group": "Pnma", "property": "spin–orbit splittings at the band edges", "method": {"name": "r²SCAN with spin–orbit coupling", "program": "dft", "known_error": "In our tests on 11 semiconductors with no atom heavier than tellurium, r²SCAN's split-off energies were typically 5% under the measured ones (in Carrier and Wei, arXiv:cond-mat/0403409), while its gaps are usually too narrow, and its spin splittings have had only one test against measurement (Sakano et al., arXiv:1205.3005)."}, "notes": ["The bands, and so the gap, were made self-consistent with spin–orbit coupling, with no atom moved.", "The crystal has an inversion, which with time reversal keeps every level twofold, so no band's spins are split.", "Coordinates of k are in the reciprocal axes of the conventional cell.", "The remaining notes are on the crystal's structure and ground state.", "The gap in r²SCAN is typically 20 to 30% too narrow, by our tests."], "caution": "The crystal's structure or ground state is in some doubt; see the notes after the results.", "structure": {"cell": {"a": 11.157, "b": 6.413, "c": 5.125}, "sites": [["Na", "4a", 0, 0, 0], ["Y", "4c", 0.2197, 0.25, 0.499], ["Si", "4c", 0.401, 0.25, 0.9367], ["O", "4c", 0.038, 0.25, 0.6698], ["O", "4c", 0.388, 0.25, 0.2498], ["O", "8d", 0.1704, 0.552, 0.2971]], "relaxed_in": "r²SCAN", "starting_structure": "a measured one from the Crystallography Open Database"}, "values": {"r²SCAN_gap_without_the_coupling_eV": 4.98, "r²SCAN_gap_with_the_coupling_eV": 4.98, "valence_top_at": "near k = (0.25, 0, 0.46)", "conduction_bottom_at": "Γ", "valence_spin_splitting_meV": 0, "valence_spin_splitting_coefficient_α_eV_Å": 0, "conduction_spin_splitting_meV": 0, "conduction_spin_splitting_coefficient_α_eV_Å": 0}, "ground_state": {"method": "r²SCAN", "program": "dft", "energy_above_hull_meV_per_atom": 0, "magnetic_order": "none"}, "notes_on_the_results": {"notes": ["Without the coupling, neither edge is a threefold level that lies clear of the other bands, so no split-off energy is given.", "The remaining notes are on the crystal's structure and ground state.", "The crystal's relaxation began in space group Pna2_1 with 28 atoms in the primitive cell, and ended within 0.03 Å of the higher symmetry of space group Pnma.", "Learned potentials relaxed some other structures of this formula and put them higher, and DFT didn't calculate them, so one may still be lower."]}, "run_times": {"this_property": ["r²SCAN+SOC single point with band energies (28 atoms, 24 k-points, with a search for the band edges over many further k-points): 28 s on 16 vCPUs (AMD EPYC)."]}}